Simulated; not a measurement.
{"property": "core-level binding energies and their shifts (XPS)", "surface": "amorphous SiO₂ with 4.1 OH per nm²", "species": "BCl3 (boron trichloride), adsorbed whole. Its B is bonded to 1 O of the surface. It accepts 3 hydrogen bonds.", "structure_from": "r²SCAN+rVV10 in our DFT code relaxed it, after a search with a learned potential. It's the lowest structure found in which the adsorbate stays whole, and its reactions, which may lead lower, weren't searched for. In that functional it lies at -0.84 eV from the clean slab and the free adsorbate.", "series": ["Core levels after adsorption of chlorinating gases on amorphous SiO₂ with 4.1 OH per nm², changing the gas", "Core levels after adsorption of compounds of B on amorphous SiO₂ with 4.1 OH per nm², changing the ligands", "Core levels after adsorption of the compounds MCl3 on amorphous SiO₂ with 4.1 OH per nm², changing the central atom M", "Core levels after adsorption of BCl3 on hydroxylated amorphous oxides, changing the oxide", "Core levels after adsorption of BCl3 on hydroxylated SiO₂, changing its form and face", "Core levels after adsorption of BCl3 on the metals, nitrides and oxides that meet in selective deposition, changing the surface", "Core levels after adsorption of BCl3 on amorphous SiO₂, changing how the surface is ended"], "slab": "The slab was cut from a glass that the learned potential PET-MAD-S 1.6 quenched from the melt, and that r²SCAN+rVV10 relaxed to zero stress. Its lower part is held, and the cut bonds there are capped with H or OH. That potential chose which silanols to condense, and annealed the top, and r²SCAN+rVV10 then chose among several forms. Here its cell has 60 O, 29 Si, 12 H, B and 3 Cl in all, on 1.45 nm², which makes 0.69 of the added species per nm². This is one patch of 1.5 nm² of one glass, whose sites differ from each other and from other patches'. It has strained small rings, and hollows about 5 Å deep. The clean face is metastable, as a rearranged form of a slab of 101 atoms lies about 1.6 eV lower in r²SCAN+rVV10.", "definition": "A binding energy is the energy that takes one electron out of that atom's core shell, with the other electrons relaxed and the nuclei held, as in the main line of an X-ray photoelectron spectrum (XPS). It counts from the clean face's vacuum level, with the substrate's own lines held where they are on the clean face, as spectra are aligned in practice. A measured spectrum counts from the sample's Fermi level, and so lies several eV lower, so it's the distances between the lines here, the substrate's included, that compare with one. A shift is this line less the other, so that a positive one is a higher binding energy. Its initial-state part is the change in the depth of the shell's Kohn–Sham level without a hole, and its final-state part is the rest, which is negative where the hole is better screened. Satellites, multiplets and vibrations are left out.", "method": "Plane-wave PAW DFT in VASP 6.6.1, in r²SCAN, HSE06 and PBEsol, all on that one structure, with a cutoff of 450 eV, real-space projectors, Gaussian smearing of 0.05 eV, the Γ point, and the Coulomb kernel cut off across the vacuum. The PAW files are O, Si_GW, H, B and Cl_GW. Each energy is the difference of two self-consistent total energies, with and without the hole (ΔSCF). The hole is spherical and has no spin, and the rest of the core is frozen. The runs have no spin. The electron leaves the slab. Our own classical correction turns the thin slab, with a hole in every cell, into a thick solid with one hole. It treats the hole as a charge in a layered dielectric (after Komsa and Pasquarello, Phys. Rev. Lett. 110, 095505, 2013), whose permittivity is the slab's own answer to a field in r²SCAN. With a hole the bands' fillings are held, with few or no empty bands, so VASP's warnings of too few bands and of their order are expected. The energy is minimised until a step gains under 3 meV, or for at most 16 steps (twice, if those still gain over 30), in PBEsol from the ground state's orbitals, and then in each other functional from the last one's. That aims at the state which grows out of the ground state, though where the hole pulls an empty level down, electrons can drift into it. Charges are Bader's, from critic2, and count the hole's own. They're only a rough guide to a shift, since a hole makes its atom's basin swell, and the border between two atoms of one element moves easily. So a species' gain of Bader electrons overstates what the hole draws from the slab, most of all where its atom is bonded to the surface. A bond here is a distance within about 0.4 Å of the sum of two covalent radii.", "scale": "The calculation gives only differences, so each functional is made to match one measured line of each element, which no shift depends on: B 1s at 199.98 eV in BCl3 gas (as given by Beach, 1985); Cl 2p3/2 at 207.39 eV in HCl gas (as given by Beach, 1985); O 1s at 539.9 eV in H2O gas (as given by Ozaki et al., 2016); Si 2p3/2 at 107.1 eV in SiH4 gas (our estimate from the 107.3 eV that Ozaki et al., 2016 give for Si 2p, which we take for the doublet's centre).", "known_errors": "Our lab check was on OH, water and small molecules on oxides, half of them on TiO₂. r²SCAN missed 14 measured shifts between two lines of one element in one sample by 0.30 eV on average, or 11% of their mean size (HSE06 by 0.31 eV and PBEsol by 0.29 eV), and by 1.1 at most, and had the right sign in 14 of the 14 of 0.2 eV or more. It missed 4 distances between lines of unlike elements by 0.34 eV on average, or 0.16% (HSE06 by 0.26 eV and PBEsol by 0.53 eV), and by 0.5 at most. That met our own marks. It had no case like this one, with such a species on this sort of substrate, so these values' errors may be larger. On the molecules by which we chose the PAW files, r²SCAN's shifts differed on average from those of all-electron PySCF, whose whole core relaxes, by 0.10 eV for B (3%; 5 molecules; 0.12 eV in the final-state part alone), 0.09 eV for Cl (3%; 7 molecules; 0.03 eV in the final-state part alone), 0.03 eV for O (2%; 8 molecules; 0.05 eV in the final-state part alone) and 0.18 eV for Si (7%; 6 molecules; 0.11 eV in the final-state part alone). In tests on a few insulators and semiconductors, a line moved by 0.03 eV on average and 0.16 at most with the holes twice as far apart, at the same coverage (21 holes, in PBEsol); by 0.03 eV on average and 0.10 at most with a thicker slab (9 holes, in PBEsol); by 0.01 eV on average and 0.08 at most with a finer k-mesh (15 holes, in PBEsol); by 0.03 eV on average and 0.13 at most with a cutoff of 600 eV and exact projectors (9 holes, in r²SCAN). Between our thin slabs of one compound, the distance of the substrate's own lines from each other varies by up to about 0.4 eV (0.7 in SrTiO₃). No shift of a surface species from a free molecule was checked against measurements, and such a one also has the error of the face's vacuum level. The lines are for this coverage, and include the field of the species in the other cells. In three PBEsol tests outside metals, a quarter of the coverage moved a line by 0.14 to 0.37 eV, or 14 to 27% of the species' change to the vacuum level. A line also depends on its structure: bonds 0.02 Å shorter moved one molecule's Hf 4f by 0.22 eV.", "substrate": {"about": "Its own lines are of a hole on one atom near the clean slab's middle, which is only 5 Å under its outermost atoms, moved by their initial-state shifts to the mean of that element's atoms there.", "binding_energy_eV": {"Si 2p3/2": {"r²SCAN": 108.86, "HSE06": 108.91, "PBEsol": 108.59}, "O 1s": {"r²SCAN": 538.2, "HSE06": 538.17, "PBEsol": 538.16}}, "standard_deviation_of_those_atoms'_levels_in_r²SCAN_eV": {"Si": 0.18, "O": 0.16}, "electronic_permittivity_in_the_slab's_middle_in_r²SCAN": 2.3, "change_of_the_vacuum_level_from_the_clean_face's_in_r²SCAN_eV": 0.59}, "lines": [{"line": "B 1s", "atom": "B1", "which_is": "B in BCl3, bonded to 3 Cl, and to O of the surface", "atoms_like_it_with_itself": 1, "bond_lengths_ang": {"Cl": [1.81, 1.83, 1.89], "surface O": [1.53]}, "height_over_the_clean_face's_outermost_heavy_atom_ang": 1.3, "binding_energy_eV": {"r²SCAN": 199.11, "HSE06": 199.04, "PBEsol": 199.12}, "shifts": [{"from": "free BCl3's B bonded to 3 Cl", "eV": {"r²SCAN": -0.87, "HSE06": -0.94, "PBEsol": -0.86}, "initial-state_part_in_r²SCAN_eV": -0.06, "final-state_part_in_r²SCAN_eV": -0.81}], "in_r²SCAN": {"bader_charge_without_and_with_the_hole_e": [2.13, 0.9], "species'_gain_of_bader_electrons_with_the_hole": 0.36, "correction_for_the_hole's_images_already_included_eV": 2.51}}, {"line": "Cl 2p3/2", "atom": "Cl2", "which_is": "Cl in BCl3, bonded to B", "atoms_like_it_with_itself": 3, "bond_lengths_ang": {"B": [1.83]}, "hydrogen_bonds": ["accepted from O, 2.48 Å from the H"], "height_over_the_clean_face's_outermost_heavy_atom_ang": 2.3, "binding_energy_eV": {"r²SCAN": 205.13, "HSE06": 205.14, "PBEsol": 205.15}, "shifts": [{"from": "free BCl3's Cl bonded to B", "eV": {"r²SCAN": -1.74, "HSE06": -1.76, "PBEsol": -1.71}, "initial-state_part_in_r²SCAN_eV": -1.01, "final-state_part_in_r²SCAN_eV": -0.73}], "in_r²SCAN": {"bader_charge_without_and_with_the_hole_e": [-0.71, 0.05], "species'_gain_of_bader_electrons_with_the_hole": 0.1, "range_of_the_like_atoms'_initial-state_shifts_from_this_one_eV": [-0.06, 0.24], "correction_for_the_hole's_images_already_included_eV": 2.57}}, {"line": "O 1s", "atom": "O3", "which_is": "surface O bonded to H and Si, and to B of the species", "atoms_like_it_with_itself": 1, "bond_lengths_ang": {"H": [1.08], "Si": [1.66], "species B": [1.53]}, "hydrogen_bonds": ["donated to O, 1.35 Å from the H"], "height_over_the_clean_face's_outermost_heavy_atom_ang": -0.2, "binding_energy_eV": {"r²SCAN": 539.69, "HSE06": 539.69, "PBEsol": 539.65}, "shifts": [{"from": "the substrate's own line", "eV": {"r²SCAN": 1.48, "HSE06": 1.52, "PBEsol": 1.49}, "initial-state_part_in_r²SCAN_eV": 1.44, "final-state_part_in_r²SCAN_eV": 0.04}], "in_r²SCAN": {"bader_charge_without_and_with_the_hole_e": [-1.56, -0.91], "correction_for_the_hole's_images_already_included_eV": 2.38}}], "agreement_of_the_functionals": {"shifts_whose_sign_they_agree_on": 3, "shifts_whose_sign_they_disagree_on": 0, "their_mean_span": "0.05 eV, or 4% of the shifts' mean size"}, "clean_face's_top_atoms'_binding_energies_in_r²SCAN_eV": ["O bonded to H and Si, 0.0 Å deep: 537.80", "O bonded to H and Si, 0.4 Å deep: 538.92", "O bonded to 2 Si, 2.8 Å deep: 538.15"], "structure": {"about": "In Å, with z along the outward normal. The atoms with lines are numbered, and the rest of the species and the slab's nearest atoms follow.", "cell_ang": [[12.048, 0.0, 0.0], [-0.184, 12.041, 0.0], [0.0, 0.0, 23.0]], "atoms": ["B1 0.00 0.00 0.00", "Cl2 -0.92 1.24 0.99", "O3 -0.43 0.20 -1.45", "Cl 1.85 0.39 0.07", "Cl -0.32 -1.72 0.47", "H -0.39 1.24 -1.72", "Si -0.55 -0.88 -2.71", "H 3.00 -1.29 -1.02", "H 2.96 2.07 -1.10", "O -0.35 2.59 -1.78", "H -0.67 2.83 -0.90", "O -0.80 0.12 -3.97", "O 0.76 -1.83 -2.69", "O -1.80 -1.86 -2.57", "O 3.23 -1.96 -1.68", "O 3.58 2.46 -1.72"]}, "run_times": ["the ground state of a slab in VASP, in PBEsol and then r²SCAN and then HSE06, with its answer to a field (105 atoms): 630 s on 16 vCPUs (Intel Xeon).", "a core hole of a slab in VASP, in PBEsol and then r²SCAN and then HSE06, 3 runs (105 atoms): 510 to 566 s each on 16 vCPUs (AMD EPYC, Intel Xeon)."]}